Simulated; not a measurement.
{"formula": "Ni3IrCu2", "space_group": "Fddd", "property": "magnetic ground state among collinear orders", "method": {"name": "r²SCAN", "program": "dft", "known_error": "On metals of V to Ni other than oxides and halides in our tests, it told rightly whether a magnet has a net moment or is an antiferromagnet in 82 of 96, made strong magnets' net moments 14% too large on average, and gave moments to 13 of 22 that have no magnetic order. Its competing phases and elements may have used any of our builds. Put on one zero, their energies agreed within 0.13 meV per atom in nine of ten, but about one magnetic run in fifty ended in another state."}, "notes": ["The moments are spins alone, and a site's is that within a sphere whose radius is about 0.4 of its atom's shortest bond.", "A label such as Ni1 counts that element's sites, in the structure's order.", "The values with spin–orbit coupling rest on a further run, with no atom moved and the spins started along c. All the others leave it out.", "Moments that are too large can reverse the polarisation's sign, as they do in iron.", "In our tests r²SCAN made most magnetic metals' net moments too large, a few by over half. A weak moment can be several times too large, and even a large one may not be real.", "The magnetic orders were compared without spin–orbit coupling, which is strong on Ir, and can change which is lowest."], "caution": "Some of these results are doubtful; see the notes after them.", "structure": {"origin_choice": 2, "cell": {"a": 5.07, "b": 7.215, "c": 15.138}, "sites": [["Ni", "8a", 0.125, 0.125, 0.125], ["Ni", "16g", 0.125, 0.125, 0.4574], ["Ir", "8b", 0.125, 0.125, 0.625], ["Cu", "16g", 0.125, 0.125, 0.2897]], "relaxed_in": "r²SCAN", "starting_structure": "a calculated one from the Alexandria database"}, "values": {"magnetic_order": "ferromagnetic", "kind_of_order_is_decided_in_this_method": true, "net_moment_μB_per_formula_unit": 2.72, "magnetisation_T": 0.46, "site_moments_μB": {"Ni1": 0.68, "Ni2": 0.71, "Ir": 0.7, "Cu": 0.05}, "spin_polarisation_at_fermi_level_percent": -55, "with_spin_orbit": {"sizes_of_spin_moments_μB": {"Ni": 0.67, "Ir": 0.64}, "net_spin_moment_μB_per_formula_unit": 2.58}, "without_it_on_the_same_k_points": {"sizes_of_spin_moments_μB": {"Ni": 0.72, "Ir": 0.72}, "net_spin_moment_μB_per_formula_unit": 2.81}, "list_of_orders": [{"order": "parallel spins", "energy_meV_per_magnetic_atom": 0}, {"order": "spins opposed in none of the Ni1–Ni2 pairs at 2.53 Å, 1/3 of the Ir–Ni2 pairs at 2.53 Å and none of the Ni2–Ni2 pairs at 3.56 Å (0.4 μB on Ir)", "energy_meV_per_magnetic_atom": 23}, {"order": "spins opposed in half of the Ni1–Ni2 pairs at 2.53 Å, 1/3 of the Ir–Ni2 pairs at 2.53 Å and all of the Ni2–Ni2 pairs at 3.56 Å (0.4 μB on Ni and 0.4 μB on Ir)", "energy_meV_per_magnetic_atom": 40}]}, "ground_state": {"method": "r²SCAN", "program": "dft", "energy_above_hull_meV_per_atom": 58}, "notes_on_the_results": {"notes": ["By their coarse meshes of k-points, the list's energies can be several meV off.", "The polarisation is averaged over about 0.1 eV, and is negative since it favours the minority spin.", "This is the lowest state found from 18 collinear starts. The list's distances and energies, per Ni or Ir atom, are from rougher runs with fewer k-points, on the structure relaxed from parallel spins. With the two compared states relaxed and with the full k-points, the best other state lies 22 meV per Ni or Ir atom higher. The list leaves out further states, from +42 up."]}}